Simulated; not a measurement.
{"formula": "FeRh3Ga2", "space_group": "P4/mmm", "property": "optical response and colour of a metal", "method": {"name": "r²SCAN", "program": "dft", "known_error": "In our tests on 21 metals, its reflectance near 633 nm missed the measured one by 4 percentage points in the median, but by 19 to 28 in copper, TiN and AuAl₂, and in an earlier test by 38 in VN."}, "notes": ["The spectrum is that of independent particles, without local fields or spin–orbit coupling. The free electrons' damping isn't calculated, but taken as 0.1 eV. The transitions between bands are smeared by 0.1 eV, and their lifetimes, which would smooth peaks and dips, are left out.", "A reflectance is a flat surface's at normal incidence, and the colour is that of its mirror reflection in daylight. They and ε are means over polarisations. The film is free-standing and has that mean ε, and the sunlight is AM1.5G. The sphere is far smaller than the wavelength, and a value for a range is a mean over photon energy. The dip is the lowest clear local minimum from 390 to 750 nm, and its place is only rough.", "These are the figures of the magnetic order that is given, and can change much with that order. The plasma energy and colour can be far off if the moments are false.", "The lowest plasmon is taken as the first energy at which ε₁ rises through zero with an ε₂ under 2, or under 5 if that zero is sharp. The strongest peak of energy loss can lie far higher. Over 8 eV ε₁ often grazes zero, so the plasmon can be many eV wide, and another zero could have counted. Its energy hasn't been tested against measurement.", "The remaining notes are on the crystal's structure and ground state.", "r²SCAN puts the magnetic metals Cr, Fe and Co too low in energy beside many of their compounds, so one that has been made can seem unstable, most of all where that element is among its competing phases.", "r²SCAN can give a metal moments that are too large, or that the real one lacks, and can choose the wrong order."], "caution": "The crystal's structure or ground state is in some doubt; see the notes after the results.", "structure": {"cell": {"a": 2.999, "c": 8.977}, "sites": [["Fe", "1a", 0, 0, 0], ["Rh", "1d", 0.5, 0.5, 0.5], ["Rh", "2h", 0.5, 0.5, 0.1681], ["Ga", "2g", 0, 0, 0.3312]], "relaxed_in": "r²SCAN", "starting_structure": "a calculated one from the Alexandria database"}, "values": {"unscreened_plasma_energy_of_free_electrons_eV": 4.29, "least_unscreened_plasma_energy_over_polarisations_eV": 3.75, "polarisation_of_plasmon_and_onset": "across c", "lowest_plasmon_eV": 19.24, "interband_onset_eV": null, "reflectance_percent": {"450 nm": 56, "550 nm": 52, "633 nm": 48, "650 nm": 48}, "permittivity_at_633_nm": {"ε1": 9.6, "ε2": 19}, "dip_in_reflectance": {"wavelength_nm": 660, "reflectance_percent": 48}, "interband_ε2": {"0.5 eV": 21, "0.75 eV": 19, "1 eV": 23, "1.25 eV": 22, "1.5 eV": 19, "2 eV": 19, "3 eV": 18, "5 eV": 5.8}, "colour_CIELAB": {"L*": 77, "a*": -2, "b*": -4, "C*": 4}, "sunlight_absorbed_by_an_opaque_piece_percent": 47, "daylight_through_a_10_nm_film_percent": 19, "width_of_hyperbolic_range_eV": 0.0, "absorption_of_a_small_sphere_in_water_um2_per_um3": {"400 to 700 nm": 11, "700 to 1350 nm": 5.4}, "mean_interband_ε2_from_800_to_2500_nm": 21}, "ground_state": {"method": "r²SCAN", "program": "dft", "energy_above_hull_meV_per_atom": 27, "magnetic_order": "ferromagnetic"}, "notes_on_the_results": {"notes": ["The free electrons' plasma energy is 4.29 eV (4.5 across c and 3.7 along c). The plasmon is given for light polarised across c, where the crystal conducts best. That polarisation's ε₁ first rises through zero at 1.02 eV, but with an ε₂ of 22 that is too damped to count as a plasmon. The lowest zero that is sharp, or has little loss, is the plasmon at 19.24 eV.", "Up to 8 eV, the mean ε₂ of the transitions between bands has local peaks of 25 at 1.1 eV and 24 at 2.4 eV. For light polarised across c, the ε₂ of the transitions between bands is already over 1 at 0.3 eV, the lowest energy that is looked at, so no onset is given. A clear window, in which it stays under 1 just above the plasmon, is looked for only where the plasmon lies under 5 eV.", "Between 0.5 and 5 eV, a small sphere of it in water absorbs with its most prominent peak at 4.85 eV, where its cross-section for each volume is 73 μm² per μm³ and ε is −1.2 + 6.2i for the polarisation that absorbs most. The sphere's plasmon needs ε₁ near −3.5 and a small ε₂.", "From 6.85 eV to 7.59 eV, ε₁ is negative for one polarisation and positive for another, and that is the widest of several such stretches. But to count as hyperbolic it has to be larger in size than ε₂ in both, and no such range is 0.05 eV wide. Within that stretch it comes nearest at 7.32 eV, where ε is 0.69 + 7.4i across c and −0.31 + 6.9i along c.", "The remaining notes are on the crystal's structure and ground state.", "Another structure of this formula, one built by analogy with a form of TmRh₃Ga₂, in space group P-3m1, lies 26 meV per atom below the crystal."]}, "run_times": {"this_property": ["r²SCAN single point with independent-particle optics (6 atoms, 1,152 k-points, 96 bands, k·p interpolation between the k-points, spin-polarised): 2.5 min on 4 vCPUs (AMD EPYC)."]}}